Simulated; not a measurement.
{"subject": "Segregation of Al in place of Si to the coincidence interface of Si-terminated CoSi2(111) with N-terminated wurtzite AlN(000-1)", "series": ["Guests in place of Si at the coincidence interface of Si-terminated CoSi2(111) with N-terminated wurtzite AlN(000-1), in which the guest changes", "Al in place of Si at the interfaces of CoSi2 (fluorite), in which the other material or the faces that meet changes"], "method": "Plane-wave PAW r²SCAN, at a cutoff of 510 eV, with no spin–orbit coupling, zero-point energy or entropy. The periodic cell has 212 sites and one guest for every 1.10 nm² of the interface, 11.3 Å from its images. Its size is fixed, and its second interface, whose atoms are held, is 12.4 Å away across the CoSi2. The learned potential PET-MAD proposed forms at the interface from 94 starts. r²SCAN relaxed 8 of those forms, mostly the likeliest to be lowest. The perfect crystal, in a cell of 96 sites, was searched likewise. Throughout, the perfect crystal included, the guest replaces one Si atom. It may prefer another sort of site, which isn't compared here. A guest beside a vacancy wasn't tried, and a large one may lie lower there. Nor was it tried on the sites of the AlN or inside that, where it may lie lower. Relaxations ran to 0.015 eV/Å, looser than the program's default, on 4 k-points with a Gaussian smearing of 0.25 eV. Each energy is a single point on 25 k-points, at a smearing of 0.15 eV, with a search for lower electronic states, extrapolated to no smearing. In those the program solves a few k-points and interpolates to the rest, which isn't its default, and the search's trials take a coarser mesh. The other cells' meshes are about as dense. The other methods are such single points on r²SCAN's lowest structures, scaled to their own volume of CoSi2: PBEsol (480 eV, lengths × 0.9993) and RPBE (480 eV, lengths × 1.0144). Neighbours are an element's atoms up to 1.25 times as far as its nearest. A segregation energy is a form's energy less that of the guest's lowest form in the perfect crystal, so a negative one means that the interface binds it. Whether the guest would dissolve or precipitate isn't tested.", "known_errors": "In our tests on 6 cases at interfaces, twice the area moved the lowest segregation energy by 0.04 eV on average (8% of the mean size, and at most 0.11 eV), and the change in the work of separation by 0.07 eV on average (8% of the mean size, and at most 0.18 eV). Harder searches on other potentials found a form over 0.05 eV lower, in the bulk or at the interface, in none of 20 random cases, and on the faces in 4 of 20. None of those tests had a compound wire or SiO2. ", "lab_check": "Too few measurements could be compared to pass or fail our segregation energies at interfaces. Against the only one, a loosely measured enthalpy at Al's interface with Al₂O₃, r²SCAN bound the guest too weakly, by 57% of the measured size.", "clean_interface": {"method": "r²SCAN", "surface_cells_of_wire_and_partner": [9, 13], "angle_between_their_shortest_lattice_vectors_deg": 13.9, "wire_strain_percent": 0, "partner_principal_strains_percent": [0.7, 0.7], "wire_thickness_A": 12.4, "partner_thickness_A": 10.2, "wire_atoms_in_a_full_layer": 27, "wire_atoms_added_at_the_interface": 0, "wires_outer_layers": [{"atoms": 27, "spacing_from_the_partners_first_layer_A": 2.49}], "pairs_across_the_interface": {"Co-Al": {"shortest_A": 2.85, "within_2.96_A": {"pairs_per_nm2": 0.9, "mean_A": 2.85}}, "Co-N": {"shortest_A": 2.1, "within_2.36_A": {"pairs_per_nm2": 2.7, "mean_A": 2.16}}, "Si-Al": {"shortest_A": 2.71, "within_2.78_A": {"pairs_per_nm2": 5.4, "mean_A": 2.74}}, "Si-N": {"shortest_A": 1.81, "within_2.18_A": {"pairs_per_nm2": 9.1, "mean_A": 1.85}}}, "a_layer_of_the_wire": "It has 3 planes, over which its values are means. The outermost plane is 1.77 Å from the partner's first layer.", "work_of_separation_J_m2": 3.28, "work_of_adhesion_against_a_perfect_face_J_m2": 3.28, "work_of_parting_one_layer_within_the_wire_J_m2": 2.78, "found_by": "learned potentials' searches over translations and the number of the wire's formula units, with the lowest forms relaxed in r²SCAN. The orientation and termination were chosen, and the interface was kept sharp."}, "in_the_perfect_crystal": [{"form": "in place of Si", "r²SCAN": {"site_without_the_guest": {"neighbours": "4 Co at a mean 2.30 Å and 6 Si at a mean 2.66 Å", "Voronoi_volume_A3": 13.5}, "guest_to_neighbours_A": {"Co": [2.37, 2.37, 2.37, 2.37], "Si": [2.65, 2.66, 2.66, 2.66, 2.66, 2.66]}, "guest_Voronoi_volume_A3": 13.9, "largest_move_of_the_host_A": 0.07, "guest_Bader_charge_e": 2.2}}], "at_the_interface": [{"form": "in place of Si, 0.6 Å from the plane", "such_places_per_nm2": 0.91, "r²SCAN": {"site_without_the_guest": {"neighbours": "1 N at a mean 1.84 Å, 3 Co at a mean 2.33 Å and 2 Si at a mean 2.42 Å", "Voronoi_volume_A3": 12.0}, "guest_off_that_site_A": 0.81, "guest_to_neighbours_A": {"N": [2.09, 2.14, 2.45], "Co": [2.37, 2.41, 2.49], "Si": [2.58, 2.71, 2.73], "Al": [2.66, 2.81, 2.83]}, "guest_Voronoi_volume_A3": 11.7, "largest_move_of_the_host_A": 0.68, "guest_Bader_charge_e": 2.29, "segregation_energy_eV": -1.0}}, {"form": "in place of Si, 1.0 Å from the plane", "such_places_per_nm2": 0.91, "r²SCAN": {"site_without_the_guest": {"neighbours": "1 N at a mean 1.88 Å, 3 Co at a mean 2.43 Å and 2 Si at a mean 2.51 Å", "Voronoi_volume_A3": 13.2}, "guest_to_neighbours_A": {"N": [1.97], "Co": [2.43, 2.44, 2.78], "Si": [2.5, 2.65, 2.89], "Al": [2.72, 3.0]}, "guest_Voronoi_volume_A3": 13.9, "largest_move_of_the_host_A": 0.22, "guest_Bader_charge_e": 2.15, "segregation_energy_eV": -0.92}}, {"form": "in place of Si, 1.0 Å from the plane", "such_places_per_nm2": 0.91, "r²SCAN": {"site_without_the_guest": {"neighbours": "1 N at a mean 1.85 Å, 3 Co at a mean 2.37 Å and 3 Si at a mean 2.59 Å", "Voronoi_volume_A3": 13.2}, "guest_to_neighbours_A": {"N": [1.92], "Co": [2.46, 2.51, 2.6], "Si": [2.56, 2.59, 2.73]}, "guest_Voronoi_volume_A3": 14.5, "largest_move_of_the_host_A": 0.24, "guest_Bader_charge_e": 2.15, "segregation_energy_eV": -0.72}}, {"form": "in place of Si, 1.0 Å from the plane", "such_places_per_nm2": 0.91, "r²SCAN": {"site_without_the_guest": {"neighbours": "1 N at a mean 1.88 Å, 3 Co at a mean 2.31 Å and 3 Si at a mean 2.52 Å", "Voronoi_volume_A3": 12.2}, "guest_to_neighbours_A": {"N": [1.93], "Co": [2.32, 2.47, 2.54], "Si": [2.41, 2.55, 2.64]}, "guest_Voronoi_volume_A3": 13.1, "largest_move_of_the_host_A": 0.16, "guest_Bader_charge_e": 2.22, "segregation_energy_eV": -0.57}}, {"form": "in place of Si, 1.1 Å from the plane", "such_places_per_nm2": 0.91, "r²SCAN": {"site_without_the_guest": {"neighbours": "1 N at a mean 1.86 Å, 3 Co at a mean 2.35 Å and 3 Si at a mean 2.63 Å", "Voronoi_volume_A3": 13.6}, "guest_to_neighbours_A": {"N": [1.92], "Co": [2.44, 2.45, 2.47], "Si": [2.53, 2.58, 2.78]}, "guest_Voronoi_volume_A3": 14.5, "largest_move_of_the_host_A": 0.13, "guest_Bader_charge_e": 2.2, "segregation_energy_eV": -0.5}}, {"form": "in place of Si, 2.4 Å from the plane", "such_places_per_nm2": 0.91, "r²SCAN": {"site_without_the_guest": {"neighbours": "4 Co at a mean 2.40 Å and 6 Si at a mean 2.64 Å", "Voronoi_volume_A3": 13.6}, "guest_to_neighbours_A": {"Co": [2.37, 2.41, 2.44, 2.69], "Si": [2.48, 2.61, 2.62, 2.66, 2.71, 2.79]}, "guest_Voronoi_volume_A3": 14.2, "largest_move_of_the_host_A": 0.12, "guest_Bader_charge_e": 2.14, "segregation_energy_eV": -0.47}}, {"form": "in place of Si, 3.5 Å from the plane (the roomiest site)", "such_places_per_nm2": 0.91, "r²SCAN": {"site_without_the_guest": {"neighbours": "4 Co at a mean 2.38 Å and 5 Si at a mean 2.75 Å", "Voronoi_volume_A3": 15.5}, "guest_to_neighbours_A": {"Co": [2.39, 2.43, 2.45, 2.62], "Si": [2.64, 2.65, 2.78, 2.88, 2.89, 3.28]}, "guest_Voronoi_volume_A3": 16.2, "largest_move_of_the_host_A": 0.15, "guest_Bader_charge_e": 1.98, "segregation_energy_eV": -0.38}}, {"form": "in place of Si, 0.7 Å from the plane (the tightest site)", "such_places_per_nm2": 0.91, "r²SCAN": {"site_without_the_guest": {"neighbours": "1 N at a mean 1.81 Å, 3 Co at a mean 2.27 Å and 3 Si at a mean 2.49 Å", "Voronoi_volume_A3": 11.2}, "guest_to_neighbours_A": {"N": [1.89], "Co": [2.29, 2.36, 2.48], "Si": [2.43, 2.45, 2.6]}, "guest_Voronoi_volume_A3": 12.2, "largest_move_of_the_host_A": 0.18, "guest_Bader_charge_e": 2.21, "segregation_energy_eV": 0.02}}], "lowest_form": {"segregation_energy_eV": {"r²SCAN": -1.0, "PBEsol": -0.99, "RPBE": -0.73}, "agreement": "The methods agree on the sign. In r²SCAN, PBEsol and RPBE the interface binds the guest. They span 0.27 eV, or 27% of the largest."}, "structure": {"about": "The lowest form at the interface, relaxed in r²SCAN, in Å, from the guest outwards. The interface is normal to z.", "cell": [[11.276, 0.0, 0.0], [-5.638, 9.765, 0.0], [-1.147, 0.171, 22.609]], "atoms": "Al 0.00 0.00 0.00; N 1.26 0.95 1.38; N -1.55 0.28 1.45; Co 0.21 -2.25 -0.71; Co -2.02 1.09 -0.73; N 0.46 -1.93 1.43; Co 2.07 1.17 -0.74; Si 0.06 2.04 -1.57; Al -0.40 1.62 2.07; Si -1.88 -0.94 -1.71; Si 1.84 -0.96 -1.78; Al -1.24 -1.51 2.02; Al 1.78 -0.74 2.07; Si -1.54 3.30 -0.35; Si -0.02 -1.81 -3.20; Si 3.64 -0.55 -0.23; Si -2.07 -3.04 -0.45; N -1.00 3.35 1.44; Si -1.99 1.44 -3.07; Al 2.67 2.13 1.94; Si 1.90 1.43 -3.16; Al -3.25 0.76 2.14; N -2.44 -2.87 1.37; N 3.55 -1.11 1.50; Si 1.97 3.61 -0.43; Si -4.23 -0.10 -0.24; N -0.37 1.55 3.94; Si 2.16 -3.67 -0.38; Al 0.81 -3.71 1.99; N -1.25 -1.51 3.92; N 1.80 -0.75 3.94; Co -1.85 -0.67 -4.01; Co 1.78 -0.62 -4.06; Co 0.11 4.28 -1.49; Si 0.12 -4.12 -1.92; Si -3.97 2.25 -0.15; Co -3.91 -1.99 -1.34; Co -0.02 2.59 -3.81; Co 3.73 -2.36 -1.48; N 2.13 3.90 1.38; Si 3.70 2.43 -1.66; N -4.53 -0.47 1.53; Al -1.64 0.25 4.53; Al 1.37 1.01 4.53; N -3.84 2.47 1.65; Si -0.06 0.49 -4.87; Al 0.41 4.53 1.91; Al 0.49 -2.01 4.50; N 2.56 -4.09 1.41; N 4.46 1.70 1.59; Al -4.20 -2.29 1.91; Al -2.68 3.89 2.08; N 2.67 2.22 3.89; Al 3.94 -2.91 1.95; N -3.36 0.75 4.00; Al 4.95 0.03 2.10; Si 3.69 -1.64 -3.57; Si -3.80 -1.69 -3.54; Al -2.09 -4.67 1.92; N 0.89 -3.76 3.90; Co -3.66 4.08 -1.34; Al -0.82 3.30 4.52; Co 0.00 -3.86 -4.17; Si 5.45 -0.84 -1.84; Al -2.53 -2.81 4.46; Al 3.55 -1.25 4.53; N 0.48 4.51 3.84; Si 1.82 -2.76 -4.98; Si -1.88 -2.76 -4.99; Co 3.72 2.67 -3.89; Co -3.80 2.59 -3.88; Si -0.01 4.85 -3.62; N -2.57 3.81 3.96; Si 3.68 0.53 -4.84; Si -3.73 0.49 -4.82; N -4.25 -2.29 3.84; Si 3.81 -4.53 -1.92; N 3.97 -2.99 3.88; N 4.89 -0.03 3.98; N -2.10 -4.57 3.84; Si -1.92 3.65 -4.80; Co -6.21 1.25 -0.42; Si 1.84 3.66 -4.85; Si -1.92 -4.85 -3.62; Al 2.22 3.97 4.46; Al -3.83 2.50 4.58; Al -4.66 -0.54 4.53; Al 4.39 1.72 4.55; Si 5.62 -3.34 -0.54; N -1.66 0.24 6.40; Si -5.66 1.53 -3.07; N 1.37 1.01 6.42; Si 1.81 -0.60 -6.38; Al -5.58 2.90 2.20; Si -1.91 -0.60 -6.36; N 0.52 -2.00 6.38; Co 3.71 -3.81 -4.10; Al 2.64 -4.21 4.52; N 5.67 -3.44 1.32; Si -0.05 2.61 -6.30; Co 5.58 -0.53 -4.09; Si -5.78 3.85 -0.33; Si -3.79 4.78 -3.50; Al -0.37 1.49 7.00; Al -1.23 -1.53 6.91; Co -0.05 0.48 -7.23; N -0.80 3.26 6.42; Al 1.80 -0.74 7.00; N -2.52 -2.80 6.35; N 3.55 -1.25 6.43; N -5.57 2.99 4.05; Si -0.04 -3.86 -6.45; N -5.95 4.57 1.41; Si 3.71 2.64 -6.31; Si -3.81 2.62 -6.26; Al -3.40 0.72 7.02; N 2.25 3.99 6.38; Al 2.68 2.24 7.05; N -3.83 2.49 6.47; Si 5.58 -2.72 -4.95; N -4.69 -0.54 6.43; Co 1.82 -2.76 -7.27; Al 0.93 -3.74 7.01; Co -1.90 -2.76 -7.29; Co 3.70 0.49 -7.14; Al 5.71 -3.51 4.47; Co -3.79 0.48 -7.13; N 2.67 -4.24 6.42; Si -0.04 -1.67 -7.99; Co -1.94 3.71 -7.08; Co 1.83 3.69 -7.13; Si -5.66 3.66 -4.84; Si 1.83 1.55 -7.96; Si -1.93 1.57 -7.94; Al 0.52 4.49 6.99; Si 3.70 -3.85 -6.42; Al -2.54 3.76 7.01; Al -4.23 -2.29 6.99; Si 5.59 -0.59 -6.39; Al 4.85 -0.01 7.05; Al -2.09 -4.53 7.00; Al 3.99 -3.00 7.00; Si 7.49 -4.12 -1.97; Al -6.02 4.74 4.54; Si 3.71 -1.67 -7.96; Co -7.52 4.64 -1.44; N -1.22 -1.53 8.76; Si -3.81 -1.66 -7.97; N -0.41 1.46 8.89; N 1.79 -0.72 8.90; Si -0.06 4.80 -7.87; N 5.72 -3.52 6.38; Co 7.47 -3.82 -4.26; Al -5.57 2.99 7.06; Co 5.58 -2.75 -7.20; Si -0.04 0.48 -9.52; N -3.41 0.69 8.92; N -6.87 1.73 6.46; N 2.68 2.25 8.96; Al -1.67 0.15 9.48; N 0.96 -3.70 8.91; Al 0.46 -1.95 9.48; Al 1.32 1.04 9.57; Co -5.69 3.70 -7.12; Si -5.68 1.55 -7.92; N 0.53 4.47 8.89; N -5.99 4.75 6.43; N -2.55 3.76 8.91; Si -3.81 4.79 -7.92; Al -0.80 3.24 9.46; Si 1.80 -2.78 -9.53; N -4.19 -2.31 8.89; Si -1.93 -2.74 -9.55; Si 3.72 0.47 -9.40; Si -3.82 0.52 -9.40; Al -2.44 -2.75 9.49; N 4.86 -0.02 8.96; N -2.04 -4.52 8.91; N 4.02 -3.00 8.90; Al 3.49 -1.28 9.55; Si 1.83 3.70 -9.41; Si -1.96 3.74 -9.38; Al -3.77 2.45 9.55; Co -1.94 1.59 -10.29; Al 2.27 4.05 9.55; Co 1.89 1.52 -10.35; Si 7.48 -3.85 -6.51; Al -4.70 -0.60 9.58; Al 2.69 -4.24 9.47; Co -0.06 -1.69 -10.74; N -5.55 3.00 8.97; Si 1.86 -0.60 -10.86; Si -1.96 -0.55 -10.86; Si -0.04 2.67 -10.75; Co 3.72 -1.68 -10.32; Co -3.81 -1.60 -10.34; Si 5.59 -2.75 -9.45; Si -0.07 -3.91 -10.84; Si -5.73 3.71 -9.37; Al 5.75 -3.54 9.46; Si 3.73 2.65 -10.78; Si -3.83 2.63 -10.76; Co -5.70 1.57 -10.31; Si -7.57 4.79 -7.94; Co -3.89 4.78 -10.28; Al -6.85 1.74 9.68; Si 3.69 -3.89 -10.74; Si 5.57 -0.57 -10.78; Al -5.92 4.78 9.57; Co 5.58 -4.95 -10.14; Si 7.43 -3.85 -10.74; Co -7.59 4.80 -10.29"}, "run_times": ["relaxations with the learned potential PET-MAD, which propose the guest's sites, 2 runs (96 to 212 atoms): 41 to 805 s each on 16 vCPUs (AMD EPYC, Intel Xeon).", "r²SCAN relaxation, 12 runs (96 to 212 atoms): 70 to 785 s each on 8 vCPUs (AMD EPYC, Intel Xeon).", "r²SCAN single point, with a search for lower electronic states, in the DFT code, 2 runs (96 atoms): 477 to 539 s each on 8 vCPUs (AMD EPYC).", "PBEsol stresses of the perfect crystal, for its lattice, in the DFT code (3 atoms): 6 s on 16 vCPUs (AMD EPYC).", "PBEsol single point, with a search for lower electronic states, in the DFT code, 2 runs (96 atoms): 275 to 477 s each on 8 vCPUs (AMD EPYC, Intel Xeon).", "RPBE stresses of the perfect crystal, for its lattice, in the DFT code (3 atoms): 6 s on 16 vCPUs (AMD EPYC).", "RPBE single point, with a search for lower electronic states, in the DFT code, 2 runs (96 atoms): 224 to 225 s each on 8 vCPUs (AMD EPYC).", "r²SCAN single point, with a search for lower electronic states, in the DFT code, 8 runs (212 atoms): 1,163 to 3,801 s each on 16 vCPUs (AMD EPYC, Intel Xeon, Intel Xeon 6975P-C).", "r²SCAN single point, with a search for lower electronic states, in the DFT code, in which at least one calculation stopped for want of memory (212 atoms): 1,204 s on 16 vCPUs (Intel Xeon).", "r²SCAN single point, with a search for lower electronic states, in the DFT code (212 atoms): 86 s on one H100.", "PBEsol single point, with a search for lower electronic states, in the DFT code (212 atoms): 31 s on one H100.", "PBEsol single point, with a search for lower electronic states, in the DFT code (212 atoms): 445 s on 16 vCPUs (AMD EPYC).", "RPBE single point, with a search for lower electronic states, in the DFT code (212 atoms): 25 s on one H100.", "RPBE single point, with a search for lower electronic states, in the DFT code (212 atoms): 35 s on one H200."]}